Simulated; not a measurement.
{"formula": "YCuO3", "space_group": "Pnma", "property": "phonon spectrum", "method": {"name": "harmonic phonons by finite displacements in r²SCAN", "program": "The DFT code for the forces and phonopy 4.13 for the interpolation, with our own scripts for the force constants and sums", "known_error": "In our tests of r²SCAN on insulators without moments, the highest optical frequency at Γ, without any longitudinal shift, was typically 1.3% from the measured one (91 crystals) and the entropy at 298 K 1.2% (62), with nine in ten within about 6 and 4%, but one soft polar mode was 30% too low."}, "notes": ["The force constants are from frozen waves at 8 distinct wavevectors, on a superlattice that is at least 10 Å across.", "The LO–TO splitting is from Born charges and ε∞ found by perturbation theory with r²SCAN.", "The optical frequencies at Γ are without the shift of the longitudinal modes.", "The sums over the modes are given whether or not the crystal survives to each temperature, and leave out anharmonicity and thermal expansion.", "An instability between the calculated wavevectors could be missed, as could a weak one to a uniform strain.", "The Debye temperature is that of a Debye spectrum with the same mean frequency, and can lie far from the usual one, which rests on the sound waves.", "The dispersion's lines are in the reciprocal axes of the conventional cell, and run from Γ up to the wave that doubles the primitive cell. A point with * is interpolated, which is least sure for the lowest branches, and can make a real mode imaginary. At ζ = 0 the longitudinal modes have their shift for that direction.", "Wavevectors q are in the reciprocal axes of the conventional cell."], "caution": "The crystal's structure or ground state is in some doubt; see the notes after the results.", "values": {"has_imaginary_modes": false, "highest_frequency_cm-1": 667, "optical_frequencies_at_gamma_cm-1": [95, 100, 134, 145, 149, 164, 173, 180, 193, 194, 194, 199, 203, 210, 214, 220, 229, 234, 246, 280, 299, 304, 317, 320, 321, 330, 333, 339, 342, 345, 356, 359, 367, 374, 389, 403, 405, 407, 436, 484, 499, 499, 505, 508, 521, 536, 542, 545, 579, 590, 593, 600, 611, 613, 615, 630, 638], "highest_longitudinal_frequency_at_gamma_cm-1": 667, "frequencies_at_zone_boundary_cm-1": {"q = (1/2, 0, 0)": [74, 74, 86, 86, 125, 125, 150, 150, 153, 153, 167, 167, 184, 184, 204, 204, 215, 215, 229, 229, 233, 233, 292, 292, 327, 327, 331, 331, 334, 334, 336, 336, 351, 351, 364, 364, 385, 385, 398, 398, 447, 447, 496, 496, 503, 503, 522, 522, 548, 548, 558, 558, 570, 570, 620, 620, 622, 622, 632, 632], "q = (1/2, 0, 1/2)": [85, 85, 136, 136, 137, 137, 141, 141, 143, 143, 151, 151, 177, 177, 198, 198, 208, 208, 208, 208, 243, 243, 278, 278, 297, 297, 302, 302, 338, 338, 339, 339, 374, 374, 391, 391, 400, 400, 406, 406, 430, 430, 480, 480, 487, 487, 539, 539, 541, 541, 557, 557, 594, 594, 607, 607, 627, 627, 635, 635], "q = (0, 1/2, 0)": [87, 87, 90, 90, 128, 128, 137, 137, 157, 157, 162, 162, 197, 197, 204, 204, 213, 213, 238, 238, 247, 247, 250, 250, 312, 312, 324, 324, 331, 331, 345, 345, 350, 350, 365, 365, 376, 376, 421, 421, 457, 457, 482, 482, 506, 506, 513, 513, 521, 521, 554, 554, 601, 601, 602, 602, 629, 629, 637, 637], "q = (0, 0, 1/2)": [91, 91, 109, 109, 110, 110, 145, 145, 162, 162, 179, 179, 182, 182, 195, 195, 206, 206, 220, 220, 239, 239, 275, 275, 294, 294, 296, 296, 332, 332, 334, 334, 374, 374, 381, 381, 396, 396, 405, 405, 448, 448, 478, 478, 496, 496, 528, 528, 549, 549, 557, 557, 574, 574, 623, 623, 634, 634, 639, 639], "q = (1/2, 1/2, 0)": [93, 93, 93, 93, 114, 114, 114, 114, 178, 178, 178, 178, 201, 201, 201, 201, 219, 219, 219, 219, 247, 247, 247, 247, 321, 321, 321, 321, 341, 341, 341, 341, 357, 357, 357, 357, 407, 407, 407, 407, 465, 465, 465, 465, 510, 510, 510, 510, 549, 549, 549, 549, 588, 588, 588, 588, 639, 639, 639, 639], "q = (1/2, 1/2, 1/2)": [101, 101, 101, 101, 127, 127, 127, 127, 161, 161, 161, 161, 193, 193, 193, 193, 223, 223, 223, 223, 251, 251, 251, 251, 289, 289, 289, 289, 336, 336, 336, 336, 381, 381, 381, 381, 413, 413, 413, 413, 454, 454, 454, 454, 509, 509, 509, 509, 537, 537, 537, 537, 614, 614, 614, 614, 630, 630, 630, 630], "q = (0, 1/2, 1/2)": [119, 119, 120, 120, 123, 123, 134, 134, 144, 144, 149, 149, 188, 188, 212, 212, 214, 214, 226, 226, 231, 231, 262, 262, 285, 285, 287, 287, 336, 336, 342, 342, 356, 356, 372, 372, 413, 413, 441, 441, 453, 453, 457, 457, 505, 505, 519, 519, 534, 534, 543, 543, 596, 596, 602, 602, 640, 640, 644, 644]}, "dispersion_cm-1": {"(ζ, 0, 0)": {"ζ = 0": [0, 0, 0, 95, 101, 133, 145, 149, 164, 173, 180, 193, 194, 194, 199, 203, 210, 216, 220, 229, 234, 254, 290, 299, 304, 317, 320, 321, 333, 339, 342, 343, 345, 356, 359, 367, 374, 389, 405, 407, 436, 447, 484, 499, 499, 505, 508, 521, 536, 542, 545, 579, 590, 593, 600, 611, 613, 630, 630, 638], "ζ = 1/4*": [42, 47, 68, 94, 97, 137, 148, 151, 157, 164, 175, 183, 185, 189, 201, 209, 211, 212, 224, 226, 234, 246, 289, 297, 316, 321, 324, 324, 332, 340, 342, 343, 348, 354, 360, 366, 374, 392, 400, 403, 441, 448, 492, 496, 502, 503, 512, 530, 531, 547, 548, 573, 575, 582, 613, 613, 620, 627, 630, 636], "ζ = 1/2": [74, 74, 86, 86, 125, 125, 150, 150, 153, 153, 167, 167, 184, 184, 204, 204, 215, 215, 229, 229, 233, 233, 292, 292, 327, 327, 331, 331, 334, 334, 336, 336, 351, 351, 364, 364, 385, 385, 398, 398, 447, 447, 496, 496, 503, 503, 522, 522, 548, 548, 558, 558, 570, 570, 620, 620, 622, 622, 632, 632]}, "(0, ζ, 0)": {"ζ = 0": [0, 0, 0, 95, 100, 133, 145, 149, 164, 175, 180, 193, 194, 199, 203, 210, 210, 214, 220, 229, 234, 246, 280, 299, 304, 317, 321, 322, 330, 333, 339, 342, 345, 356, 359, 367, 374, 389, 403, 407, 436, 446, 484, 499, 499, 505, 508, 521, 536, 542, 545, 579, 591, 593, 600, 611, 613, 615, 630, 667], "ζ = 1/4*": [43, 46, 86, 106, 107, 126, 132, 138, 153, 166, 172, 195, 195, 201, 203, 210, 212, 213, 224, 233, 235, 244, 269, 280, 308, 313, 322, 327, 328, 336, 337, 343, 349, 350, 362, 363, 381, 392, 401, 420, 432, 463, 485, 486, 504, 504, 507, 519, 528, 535, 544, 570, 594, 595, 607, 609, 615, 620, 632, 658], "ζ = 1/2": [87, 87, 90, 90, 128, 128, 137, 137, 157, 157, 162, 162, 197, 197, 204, 204, 213, 213, 238, 238, 247, 247, 250, 250, 312, 312, 324, 324, 331, 331, 345, 345, 350, 350, 365, 365, 376, 376, 421, 421, 457, 457, 482, 482, 506, 506, 513, 513, 521, 521, 554, 554, 601, 601, 602, 602, 629, 629, 637, 637]}, "(0, 0, ζ)": {"ζ = 0": [0, 0, 0, 95, 100, 134, 145, 149, 164, 173, 180, 193, 194, 194, 199, 210, 214, 220, 229, 234, 236, 246, 280, 299, 304, 317, 320, 321, 330, 333, 339, 342, 356, 359, 367, 374, 384, 389, 403, 405, 407, 450, 484, 499, 505, 506, 508, 521, 536, 545, 549, 579, 590, 593, 600, 613, 615, 630, 638, 649], "ζ = 1/4*": [49, 59, 92, 106, 115, 124, 135, 139, 159, 165, 168, 187, 188, 199, 202, 205, 210, 224, 224, 230, 231, 238, 285, 290, 291, 296, 309, 310, 324, 334, 334, 341, 368, 371, 373, 373, 388, 395, 400, 406, 423, 457, 481, 493, 497, 498, 514, 539, 540, 550, 554, 561, 575, 584, 617, 618, 627, 630, 637, 646], "ζ = 1/2": [91, 91, 109, 109, 110, 110, 145, 145, 162, 162, 179, 179, 182, 182, 195, 195, 206, 206, 220, 220, 239, 239, 275, 275, 294, 294, 296, 296, 332, 332, 334, 334, 374, 374, 381, 381, 396, 396, 405, 405, 448, 448, 478, 478, 496, 496, 528, 528, 549, 549, 557, 557, 574, 574, 623, 623, 634, 634, 639, 639]}}, "density_of_states": {"bin_width_cm-1": 40, "percent_of_modes": [0, 1, 6, 8, 8, 11, 3, 7, 9, 8, 5, 4, 6, 8, 4, 9, 1]}, "mean_frequency_cm-1": 348, "mean_frequency_by_element_cm-1": {"Y": 181, "Cu": 273, "O": 429}, "debye_temperature_of_the_mean_frequency_K": 668, "widest_gap_cm-1": 0, "zero_point_energy_meV_per_atom": 64.7, "vibrational_free_energy_meV_per_atom": {"50 K": 65, "100 K": 63, "200 K": 55, "298 K": 39, "600 K": -45, "1000 K": -213}, "vibrational_entropy_J_per_K_mol_atoms": {"50 K": 0.9, "100 K": 4.1, "200 K": 11.8, "298 K": 18.8, "600 K": 33.9, "1000 K": 46.1}, "isochoric_heat_capacity_J_per_K_mol_atoms": {"50 K": 2.3, "100 K": 7.4, "200 K": 15.3, "298 K": 19.4, "600 K": 23.3, "1000 K": 24.3}, "isochoric_specific_heat_at_298_K_J_per_g_K": 0.483, "mean_on_site_force_constant_N_per_m": {"Y": 201, "Cu": 381, "O": 191}, "rms_displacement_along_one_axis_at_298_K_Å": {"Y": 0.067, "Cu": 0.067, "O": 0.077}, "rms_displacement_along_one_axis_at_0_K_Å": {"Y": 0.035, "Cu": 0.037, "O": 0.054}, "rms_displacement_by_axis_at_298_K_Å": {"Y": {"a": 0.067, "b": 0.064, "c": 0.07}, "Cu": {"a": 0.077, "b": 0.059, "c": 0.063}, "O": {"a": 0.084, "b": 0.071, "c": 0.074}}}, "structure": {"cell": {"a": 6.22, "b": 6.959, "c": 5.199}, "sites": [["Y", "4c", 0.1039, 0.25, 0.4757], ["Cu", "4a", 0, 0, 0], ["O", "4c", 0.4555, 0.25, 0.6192], ["O", "8d", 0.155, 0.5495, 0.7074]], "relaxed_in": "r²SCAN", "starting_structure": "a calculated one from the Materials Project"}, "ground_state": {"method": "r²SCAN", "program": "dft", "energy_above_hull_meV_per_atom": 31, "magnetic_order": "none"}, "notes_on_the_results": {"notes": ["The zone's boundary is listed only where a wave doubles the cell. The softest mode there has 44% of its kinetic energy on Y, 37% on Cu and 19% on O, and moves the atoms mostly along c.", "The spectrum has no gap wider than 6 cm⁻¹.", "The remaining notes are on the crystal's structure and ground state.", "Another structure of this formula, one from Alexandria in space group Pbcm, lies 23 meV per atom below the crystal.", "In r²SCAN, a gap as narrow as this crystal's is often half the real one, or less."]}, "run_times": {"this_property": ["r²SCAN single point, 81 runs: from 11 s (20 atoms, 256 k-points) to 2.2 min (40 atoms, 128 k-points) on 16 vCPUs, summing to 71 min.", "r²SCAN DFPT permittivity and Born charges with their ground state (20 atoms, 180 k-points, further k-points of its own for the field's response): 47 s on 16 vCPUs (AMD EPYC).", "phonopy, phonon spectrum and thermal properties from given force constants (20 atoms): 5 s on 4 vCPUs (AMD EPYC).", "phonopy, phonon density of states from given force constants (20 atoms): 3 s on 4 vCPUs (AMD EPYC).", "phonopy, phonon dispersion from given force constants (20 atoms): 2 s on 4 vCPUs (AMD EPYC).", "Together these used 19 vCPU-hours."]}}